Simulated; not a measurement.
{"series": "Loss of X from RuCp(CO)2X as a radical, in the gas", "what_changes": "the ligand X", "about": "These values are gathered from the members' own records, and the series may have further members that aren't given here. A pair of members is compared in the methods that have both. The methods disagree on it if two put it in opposite orders, each by more than any stated margin, and it's otherwise too close to tell if one is within that margin. Signs are counted likewise. A percentage is null where the mean size is within the margin. Agreement between methods doesn't show that they're right.", "quantities": [{"quantity": "the reaction's enthalpy at 298 K, in kJ/mol", "methods_and_checks": ["Single points, in Gaussian bases, on PBE0-D3(BJ) structures, with shared vibrational and spin–orbit terms. CCSD(T) is in a triple-zeta basis, with MP2's correction to quadruple zeta. A member may never have been made. The check that follows covers only the members that are marked as within it. On 30 measured transition metals' bond enthalpies (nearly all to F, Cl or methyl, and none of them to Zr or Hf), ωB97M-V is off by a mean of 18 kJ/mol (4.8%), and passes the marks that were set beforehand."], "members": [{"member": "RuCpH(CO)2 (X = H)", "ωB97M-V": 313.5, "PBE0-D3(BJ)": 303.3, "r²SCAN-D4": 308.9, "ωB97M(2)": 320.2, "CCSD(T)": 321.3}, {"member": "RuCpMe(CO)2 (X = Me)", "ωB97M-V": 231.5, "PBE0-D3(BJ)": 225.6, "r²SCAN-D4": 216.2, "ωB97M(2)": 246.2, "CCSD(T)": 239.6}, {"member": "RuCpEt(CO)2 (X = Et)", "ωB97M-V": 218.6, "PBE0-D3(BJ)": 211.0, "r²SCAN-D4": 203.4, "ωB97M(2)": 237.3, "CCSD(T)": 232.9}, {"member": "RuCp(SiH3)(CO)2 (X = SiH3, silyl)", "ωB97M-V": 309.0, "PBE0-D3(BJ)": 299.1, "r²SCAN-D4": 290.4, "ωB97M(2)": 322.9, "CCSD(T)": 312.8}, {"member": "RuCpCl(CO)2 (X = Cl)", "ωB97M-V": 328.2, "PBE0-D3(BJ)": 320.4, "r²SCAN-D4": 323.4, "ωB97M(2)": 335.0, "CCSD(T)": 323.2}, {"member": "RuCpI(CO)2 (X = I)", "ωB97M-V": 231.3, "PBE0-D3(BJ)": 237.8, "r²SCAN-D4": 232.3, "ωB97M(2)": 258.1, "CCSD(T)": 247.6}], "agreement": {"margin": 4.0, "all methods": {"on_each_member's_sign": {"agree": 6, "disagree": 0}, "on_each_pair's_order": {"agree": 12, "disagree": 0, "too_close_to_tell": 3}}, "PBE0-D3(BJ) against ωB97M-V": {"on_each_member's_sign": {"agree": 6, "disagree": 0}, "on_each_pair's_order": {"agree": 14, "disagree": 0, "too_close_to_tell": 1}, "mean_difference": -5.82, "mean_absolute_difference_as_percent_of_the_mean_size": 2.9, "mean_absolute_difference_in_changes_between_members_as_percent_of_their_mean_size": 11.0}, "r²SCAN-D4 against ωB97M-V": {"on_each_member's_sign": {"agree": 6, "disagree": 0}, "on_each_pair's_order": {"agree": 14, "disagree": 0, "too_close_to_tell": 1}, "mean_difference": -9.58, "mean_absolute_difference_as_percent_of_the_mean_size": 3.6, "mean_absolute_difference_in_changes_between_members_as_percent_of_their_mean_size": 16.1}, "ωB97M(2) against ωB97M-V": {"on_each_member's_sign": {"agree": 6, "disagree": 0}, "on_each_pair's_order": {"agree": 13, "disagree": 0, "too_close_to_tell": 2}, "mean_difference": 14.6, "mean_absolute_difference_as_percent_of_the_mean_size": 5.4, "mean_absolute_difference_in_changes_between_members_as_percent_of_their_mean_size": 15.7}, "CCSD(T) against ωB97M-V": {"on_each_member's_sign": {"agree": 6, "disagree": 0}, "on_each_pair's_order": {"agree": 13, "disagree": 0, "too_close_to_tell": 2}, "mean_difference": 7.55, "mean_absolute_difference_as_percent_of_the_mean_size": 3.4, "mean_absolute_difference_in_changes_between_members_as_percent_of_their_mean_size": 15.9}}}, {"quantity": "the length of the bond that breaks, in Å", "methods_and_checks": ["Relaxed in PBE0-D3(BJ), in the DFT code. On 33 measured gas-phase bond lengths, PBE0-D3(BJ) is off by a mean of 0.009 Å (0.5%), and passes the marks that were set beforehand."], "members": [{"member": "RuCpH(CO)2 (X = H)", "PBE0-D3(BJ)": 1.588}, {"member": "RuCpMe(CO)2 (X = Me)", "PBE0-D3(BJ)": 2.134}, {"member": "RuCpEt(CO)2 (X = Et)", "PBE0-D3(BJ)": 2.145}, {"member": "RuCp(SiH3)(CO)2 (X = SiH3, silyl)", "PBE0-D3(BJ)": 2.386}, {"member": "RuCpCl(CO)2 (X = Cl)", "PBE0-D3(BJ)": 2.374}, {"member": "RuCpI(CO)2 (X = I)", "PBE0-D3(BJ)": 2.69}]}]}